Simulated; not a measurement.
{"formula": "SrMnF6", "space_group": "P-31c", "property": "band gap", "method": {"name": "HSE06, without phonons or spin–orbit coupling", "program": "dft", "known_error": "In our tests on 44 magnetic insulators of 3d metals, HSE06 missed the measured gap, mostly an edge of absorption, by 0.7 eV on average, and was usually too wide."}, "notes": ["Excitations within a partly filled d shell can absorb light far below this gap.", "The remaining notes are on the crystal's structure and ground state.", "r²SCAN+U can choose the wrong magnetic order, or give one to a crystal that really has none."], "caution": "The crystal's structure or ground state is in some doubt; see the notes after the results.", "structure": {"cell": {"a": 5.219, "c": 9.823}, "sites": [["Sr", "2c", "1/3", "2/3", 0.25], ["Mn", "2b", 0, 0, 0], ["F", "12i", 0.0308, 0.2961, 0.6072]], "relaxed_in": "r²SCAN+U (U = 1.7 eV on Mn)", "starting_structure": "a calculated one from the Alexandria database"}, "values": {"band_gap_eV": 5.69, "gap_type": "direct", "valence_top_at": "L", "conduction_bottom_at": "L", "least_direct_gap_eV": 5.69, "sizes_of_the_largest_moments_within_atomic_spheres_μB": {"Mn": 2.53}}, "ground_state": {"method": "r²SCAN+U", "program": "dft", "energy_above_hull_meV_per_atom": 31, "band_gap_eV": 4.05, "magnetic_order": "antiferromagnetic", "kind_of_order_is_decided_in_this_method": false}, "notes_on_the_results": {"notes": ["The conduction bands are as low at M, to within 0.01 eV.", "The remaining notes are on the crystal's structure and ground state.", "The crystal lies 31 meV per atom above another structure of this formula, one built by analogy with a form of SrCrF₆, in space group R-3m.", "The magnetic order is undecided, since the lowest states are too close to rank with confidence.", "The gap depends on the order: in r²SCAN+U and on the same k-points, another state, with a net moment of 3.0 μB per formula unit, has a gap that is 0.19 eV narrower."]}, "run_times": {"this_property": ["HSE06 single point (16 atoms, 32 k-points, spin-polarised): 22 s on 16 vCPUs (AMD EPYC)."]}}